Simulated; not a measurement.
{"formula": "C7H3Cl2NO4", "space_group": "P-1", "property": "orbital make-up of the electronic states", "method": {"name": "r²SCAN+rVV10, with Löwdin's projections of the states", "program": "our DFT code", "known_error": "In our tests on 61 crystals, our DFT code and VASP agreed within 0.05 eV on a centre and 1 point on a share nine times in ten, but another choice of orbitals often changes a share by 10 to 60% of itself, and typically moves a centre by 0.1 eV, or by 0.3 for an early metal's d and 0.7 for a metal's p."}, "notes": ["Our DFT code projects the states on free atoms' orbitals, made orthogonal by Löwdin's method, and our own script averages over energy, so counts and shares are approximate.", "A shell's centre is the mean energy of the middle 80% of its filled states, over all its element's atoms, and its marks are the means around their 10% and 90% points. Its count includes its share of the bonds, so a formally empty shell has one too.", "Energies are from the valence-band top, and states are counted down to −12 eV. A shell may have gaps between its marks, so its centre is a mean and needn't be a level. Weight in a distant band can pull a mark far out, and the centre too.", "The shares of the highest filled and the lowest empty state are means over any states that are degenerate with them. Those within 0.3 eV can differ, since a flatter band nearby can outweigh that state.", "The rest of the states lies in shells that aren't named, such as most elements' outer s, or in no orbital, as between the atoms.", "The remaining notes are on the crystal's structure and ground state.", "In a crystal of molecules, the gap in r²SCAN+rVV10 was typically 35 to 45% narrower than by G₀W₀ in our tests."], "caution": "Some of these results are doubtful; see the notes after them.", "values": {"filled_shells": {"C 2p": {"electrons_per_atom": 2.5, "centre_eV": -5.07, "lower_mark_eV": -9.3, "upper_mark_eV": -0.9}, "H 1s": {"electrons_per_atom": 0.6, "centre_eV": -6.23, "lower_mark_eV": -10.0, "upper_mark_eV": -3.9}, "O 2p": {"electrons_per_atom": 4.5, "centre_eV": -3.73, "lower_mark_eV": -8.4, "upper_mark_eV": -1.2}, "N 2p": {"electrons_per_atom": 1.8, "centre_eV": -7.73, "lower_mark_eV": -8.3, "upper_mark_eV": -6.3}, "Cl 3p": {"electrons_per_atom": 5.0, "centre_eV": -2.76, "lower_mark_eV": -6.1, "upper_mark_eV": -0.8}}, "shares_within_0.3_eV_of_the_valence_band_top_percent": {"C 2p": 58, "Cl 3p": 33, "O 2p": 8, "the rest": 1}, "shares_within_0.3_eV_of_the_conduction_band_bottom_percent": {"O 2p": 42, "C 2p": 31, "N 2p": 24, "the rest": 3}, "shares_of_the_highest_filled_state_percent": {"C 2p": 58, "Cl 3p": 34, "O 2p": 6, "the rest": 1}, "shares_of_the_lowest_empty_state_percent": {"O 2p": 41, "C 2p": 30, "N 2p": 25, "the rest": 3}}, "structure": {"cell": {"a": 4.53, "b": 7.388, "c": 12.889, "alpha": 95.92, "beta": 95.94, "gamma": 99.59}, "sites": [["C", "2i", 0.0297, 0.3358, 0.3829], ["C", "2i", 0.0469, 0.1925, 0.2932], ["C", "2i", 0.0687, 0.1316, 0.7815], ["C", "2i", 0.1001, 0.989, 0.7065], ["C", "2i", 0.117, 0.9088, 0.1416], ["C", "2i", 0.2249, 0.2251, 0.213], ["C", "2i", 0.2658, 0.0872, 0.1375], ["H", "2i", 0.1856, 0.2713, 0.7797], ["H", "2i", 0.2194, 0.5039, 0.5608], ["H", "2i", 0.4079, 0.1209, 0.0772], ["O", "2i", 0.2108, 0.5898, 0.6267], ["O", "2i", 0.2221, 0.364, 0.4594], ["O", "2i", 0.2983, 0.5398, 0.2599], ["O", "2i", 0.4337, 0.5647, 0.8544], ["N", "2i", 0.3744, 0.4138, 0.2056], ["Cl", "2i", 0.1669, 0.7339, 0.049], ["Cl", "2i", 0.3222, 0.0412, 0.609]], "relaxed_in": "r²SCAN+rVV10", "starting_structure": "a measured one from the Crystallography Open Database"}, "ground_state": {"method": "r²SCAN+rVV10", "program": "our DFT code", "energy_above_hull_meV_per_atom": 394, "magnetic_order": "none"}, "notes_on_the_results": {"notes": ["What a shell has below the lowest energy that is counted, as in the 2s bands of N, O and F, is left out, so its count can be short. That limit may run through a band here, so the marks and centres of H 1s may depend on it.", "The remaining notes are on the crystal's structure and ground state.", "Its volume ends 7% smaller than in the measured structure from which it began. The calculation leaves out thermal and zero-point expansion."]}, "run_times": {"this_property": ["Our DFT code, r²SCAN+rVV10 single point with density of states (34 atoms, 72 k-points, 520-point k-mesh for the density of states): 1.8 min on 16 vCPUs (Intel Xeon)."]}}